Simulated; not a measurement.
{"formula": "YSc2Cu", "space_group": "Immm", "property": "magnetic ground state among collinear orders", "method": {"name": "r²SCAN", "program": "dft", "known_error": "On metals with no moment on V to Ni or in an f shell in our tests, it told rightly whether a magnet has a net moment or is an antiferromagnet in 4 of 7, gave moments to 7 of 18 that have no magnetic order, and made weak magnets' moments several times too large. Its competing phases and elements may have used any of our builds. Put on one zero, their energies agreed within 0.13 meV per atom in nine of ten, but about one magnetic run in fifty ended in another state."}, "structure": {"cell": {"a": 3.41, "b": 5.039, "c": 10.686}, "sites": [["Y", "2a", 0, 0, 0], ["Sc", "4j", 0.5, 0, 0.2957], ["Cu", "2c", 0.5, 0.5, 0]], "relaxed_in": "r²SCAN", "starting_structure": "a calculated one from the Alexandria database"}, "values": {"magnetic_order": "none", "kind_of_order_is_decided_in_this_method": true, "net_moment_μB_per_formula_unit": 0.0}, "ground_state": {"method": "r²SCAN", "program": "dft", "energy_above_hull_meV_per_atom": 80}, "notes_on_the_results": {"notes": ["No lower state came from starting with parallel or opposed spins."]}}